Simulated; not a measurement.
{"formula": "GaP", "crystal": "GaP", "space_group": "F-43m", "property": "how much a point defect lowers the lattice thermal conductivity", "of": {"defect": "O on P's site", "site": "4c (0.25, 0.25, 0.25)", "charge": 1, "unpaired_electrons": 0, "guest's_distance_from_that_site_in_r²SCAN_Å": 0.38, "masses_amu": {"O": 16.0, "P": 31.0}, "1e20_per_cm3_as_percent_of_the_atoms": 0.2}, "series": ["Defects on P's site in GaP, at a charge of +1, as scatterers of heat", "O on P's site in GaP, at each charge, as a scatterer of heat", "O on P's site in different crystals, at a charge of +1, as a scatterer of heat"], "method": {"programs": "VASP 6.6.1 for the forces, phono3py 4.13 for three-phonon scattering and the Boltzmann equation, FourPhonon 1.3 for four-phonon scattering, and our own scripts for the sum over the three lowest branches, isotope scattering (by Tamura's formula), relaxations, force constants and T-matrix", "steps": ["The defect's spin and starting structure were taken from a separate search of ours in VASP, among several structures. By that search's energies in r²SCAN, set against HSE06's band edges, this is its stable charge for Fermi levels from 0 to 1.29 eV above the valence-band top, in a gap of 2.26 eV.", "It was relaxed in r²SCAN in supercells of 64 and 216 sites, and from r²SCAN's structure in HSE06 and in PBEsol in 64, each at that method's own lattice constants, in a uniform background charge. Since one k-point can distort a defect in the small supercell, r²SCAN relaxed it there with 4 symmetric ones, and the force that one alone then leaves was taken out of the other two methods' relaxations. Its distances and stretching constants are given for the large supercell in r²SCAN, and for the small one in the other two.", "In each of those, force constants were calculated for the guest and its first neighbours, and for any far-moved or spin-bearing atoms and their neighbours, by moves of ±0.02 Å, with symmetry used for equivalent atoms. In r²SCAN's small supercell that was done for the nearest 17 atoms, out to about the second neighbours, and every method takes the outer ones' part from there. HSE06 and PBEsol take the change from the small supercell to the large one from r²SCAN. Further out, to about 11 Å, the change in the force constants comes from the defect's strain and the pure crystal's third-order constants.", "Each phonon's rate of scattering is the T-matrix's, which holds to all orders for one defect in an endless crystal (after Mingo and others, 2010). It's averaged over the defect's orientations, multiplied by the concentration, and added to the phonon's other rates. A rate that is given for a frequency is a weighted mean over the phonons within about 12% of it, each scaled to it as the fourth power (or within about 20% and as the square, for the pure crystal's). So near a sharp resonance it can be far from the rate at that very frequency. Mass and bonds interfere, so their separate parts don't add up to the whole. A resonance here is a frequency at which one scattering channel's phase shift rises through an odd multiple of π/2, where that channel scatters as strongly as it can. It may be sharp or very broad, and is counted only if the shift goes on by at least 0.1π before it falls back. The shifts are found with the crystal's spectrum smoothed over about 0.2% of its highest frequency, so a resonance that needs a sharper feature of that spectrum, such as a flat band's edge, isn't counted. In 200 tests on coarser grids of frequencies and wavevectors, 96% gave the same result within 3%. In the others the lowest resonance moved by up to 60%, or was found on only one grid.", "The pure crystal was relaxed in each method, at 0 K and with no thermal expansion. HSE06's was relaxed in r²SCAN with the hybrid's change in the forces and stress added, as found in a supercell of 64 atoms.", "Its harmonic force constants come from moving each atom by ±0.02 Å, in r²SCAN in a supercell of 216 atoms. HSE06's and PBEsol's are those, plus the method's own difference from r²SCAN in 64 atoms. Each supercell has one k-point, away from Γ, and a cutoff of 420 eV. The host's Ga has its d shell in the PAW core. The dipoles' long-range part has VASP's Born charges in PBEsol, and the electronic permittivity in r²SCAN from our DFT code. It's multiplied by 1.02 in HSE06 and 0.89 in PBEsol, as fitted to their distant force constants.", "Its third- and fourth-order constants were fitted to the forces in small, randomly shaken supercells, in r²SCAN and in PBEsol. HSE06 has no fit of its own. It takes r²SCAN's, with the third order multiplied by 1.01, the ratio of the two methods' cubic forces in one shaken supercell.", "The conductivity is the lattice's alone, with three-phonon, four-phonon and natural isotope scattering, and is a mean over directions unless one is named. Relaxation times were summed over a mesh of 29,791 wavevectors, except in the three lowest branches, which our own script summed over 6,000 distinct ones that crowd towards Γ. There the three- and four-phonon rates are interpolated, with the three-phonon ones near Γ calculated on meshes two and four times as fine. For longer waves than were calculated, both are taken to fall as the square of the frequency. What the full solution of the Boltzmann equation adds to the relaxation times' result was taken from a mesh of 9,261 wavevectors, and the tunnelling between branches was added."], "known_error": "This method missed our pass mark against measurements at 300 K. For 11 impurities that give few free carriers, r²SCAN's added thermal resistivity is typically off by a factor of 1.6, either way, where the mark was 1.5. The worst three are off by 2.5 to 3, and the conductivity itself typically by 22%. Of 21 pairs of their samples that differ clearly, 15 are in the right order. A twelfth impurity gave no result. It's much worse for dopants that give free carriers. For five in Si, 3C-SiC and GaN, the measured added resistivity is typically four times r²SCAN's, and can be far more, probably because the carriers' own scattering is left out. So these values aren't those of a crystal with that many free carriers. The change in the force constants is cut off beyond the nearest atoms, in every method alike. Against r²SCAN's own forces for a frozen sound wave, on ten dopants, that put the bonds' part of the scattering off by about 10% in the middle of the acoustic band, and by a typical factor of 1.5 (2.7 at worst) at the lowest frequencies tested, either way. Against published calculations of 12 defects, r²SCAN's added resistivity is within 40% for nine. For three shallow dopants it's about two to four times smaller than theirs, which we haven't explained."}, "results": {"r²SCAN": {"mean_conductivity_at_300_K_without_free_carriers_W_per_m_K": {"pure": 103, "1e17 per cm³": 101, "1e18 per cm³": 91.8, "1e19 per cm³": 66.3, "1e20 per cm³": 34.0, "1e21 per cm³": 13.2}, "defects_per_cm3_that_lower_it_by": {"a tenth": 9.1e+17, "half": 2.8e+19}, "with_1e20_defects_per_cm3": {"fall_at_300_K_percent": 67, "added_thermal_resistivity_at_300_K_m_K_per_kW": 20, "conductivity_at_300_K_with_part_of_the_scattering_W_per_m_K": {"the change of mass alone": 98.6, "the change of the bonds alone": 33.8}, "other_conductivities_W_per_m_K": {"at 200 K": {"pure": 173, "with_defects": 47.3}, "at 400 K": {"pure": 71.1, "with_defects": 27.2}, "at 600 K": {"pure": 42.1, "with_defects": 19.6}, "with boundaries that limit free paths to 20 nm, at 300 K": {"pure": 8.03, "with_defects": 6.43}, "with boundaries that limit free paths to 100 nm, at 300 K": {"pure": 22.3, "with_defects": 13.2}, "with boundaries that limit free paths to 1000 nm, at 300 K": {"pure": 58.9, "with_defects": 21.2}}, "below_which_half_of_the_heat_is_carried_by_relaxation_times_at_300_K": {"frequency_THz": {"pure": 2.1}, "free_path_nm": {"pure": 770}}, "mean_scattering_rates_of_phonons_at_300_K_per_ns": {"0.5 THz": {"by_the_defects": 0.053, "by_their_mass_alone": 0.00041, "by_their_bonds_alone": 0.053, "in_the_pure_crystal": 0.77}, "1 THz": {"by_the_defects": 1.4, "by_their_mass_alone": 0.007, "by_their_bonds_alone": 1.4, "in_the_pure_crystal": 5.0}, "1.5 THz": {"by_the_defects": 26, "by_their_mass_alone": 0.039, "by_their_bonds_alone": 31, "in_the_pure_crystal": 3.6}, "2 THz": {"by_the_defects": 78, "by_their_mass_alone": 0.15, "by_their_bonds_alone": 67, "in_the_pure_crystal": 3.9}, "3 THz": {"by_the_defects": 37, "by_their_mass_alone": 1.4, "by_their_bonds_alone": 35, "in_the_pure_crystal": 28}, "4 THz": {"by_the_defects": 42, "by_their_mass_alone": 1.2, "by_their_bonds_alone": 44, "in_the_pure_crystal": 160}}}, "lowest_resonance": {"frequency_THz": 1.8}, "the_guest's_neighbours": [{"to": "3 Ga", "distance_Å": 2.03, "stretching_constant_eV_per_Å2": 3.3}, {"to": "1 Ga", "distance_Å": 3.13, "stretching_constant_eV_per_Å2": -1.2}], "P's_neighbours_in_the_pure_crystal": [{"to": "4 Ga", "distance_Å": 2.37, "stretching_constant_eV_per_Å2": 6.4}], "principal_stiffnesses_against_moving_that_atom_alone_eV_per_Å2": {"O": [4.0, 10.0, 10.0], "P in the pure crystal": [13.1, 13.1, 13.1]}}, "HSE06": {"mean_conductivity_at_300_K_without_free_carriers_W_per_m_K": {"pure": 113, "1e17 per cm³": 112, "1e18 per cm³": 102, "1e19 per cm³": 73.2, "1e20 per cm³": 37.3, "1e21 per cm³": 15.1}, "defects_per_cm3_that_lower_it_by": {"a tenth": 1e+18, "half": 2.8e+19}, "with_1e20_defects_per_cm3": {"fall_at_300_K_percent": 67, "added_thermal_resistivity_at_300_K_m_K_per_kW": 18, "conductivity_at_300_K_with_part_of_the_scattering_W_per_m_K": {"the change of mass alone": 108, "the change of the bonds alone": 36.8}, "other_conductivities_W_per_m_K": {"at 200 K": {"pure": 189, "with_defects": 52.5}, "at 400 K": {"pure": 78.3, "with_defects": 29.7}, "at 600 K": {"pure": 46.7, "with_defects": 21.4}, "with boundaries that limit free paths to 20 nm, at 300 K": {"pure": 8.41, "with_defects": 6.59}, "with boundaries that limit free paths to 100 nm, at 300 K": {"pure": 23.6, "with_defects": 13.5}, "with boundaries that limit free paths to 1000 nm, at 300 K": {"pure": 63.2, "with_defects": 22.4}}, "below_which_half_of_the_heat_is_carried_by_relaxation_times_at_300_K": {"frequency_THz": {"pure": 2.1}, "free_path_nm": {"pure": 840}}, "mean_scattering_rates_of_phonons_at_300_K_per_ns": {"0.5 THz": {"by_the_defects": 0.036, "by_their_mass_alone": 0.0004, "by_their_bonds_alone": 0.036, "in_the_pure_crystal": 0.75}, "1 THz": {"by_the_defects": 0.81, "by_their_mass_alone": 0.0068, "by_their_bonds_alone": 0.82, "in_the_pure_crystal": 4.4}, "1.5 THz": {"by_the_defects": 9.0, "by_their_mass_alone": 0.038, "by_their_bonds_alone": 9.8, "in_the_pure_crystal": 3.4}, "2 THz": {"by_the_defects": 78, "by_their_mass_alone": 0.14, "by_their_bonds_alone": 85, "in_the_pure_crystal": 3.5}, "3 THz": {"by_the_defects": 41, "by_their_mass_alone": 1.4, "by_their_bonds_alone": 39, "in_the_pure_crystal": 24}, "4 THz": {"by_the_defects": 45, "by_their_mass_alone": 1.3, "by_their_bonds_alone": 48, "in_the_pure_crystal": 120}}}, "lowest_resonance": {"frequency_THz": 2.1}, "the_guest's_neighbours": [{"to": "3 Ga", "distance_Å": 2.02, "stretching_constant_eV_per_Å2": 3.5}, {"to": "1 Ga", "distance_Å": 3.23, "stretching_constant_eV_per_Å2": -1.0}], "P's_neighbours_in_the_pure_crystal": [{"to": "4 Ga", "distance_Å": 2.37, "stretching_constant_eV_per_Å2": 6.7}], "principal_stiffnesses_against_moving_that_atom_alone_eV_per_Å2": {"O": [4.4, 10.9, 10.9], "P in the pure crystal": [13.5, 13.5, 13.5]}}, "PBEsol": {"mean_conductivity_at_300_K_without_free_carriers_W_per_m_K": {"pure": 98.3, "1e17 per cm³": 97.2, "1e18 per cm³": 90.5, "1e19 per cm³": 67.0, "1e20 per cm³": 31.6, "1e21 per cm³": 10.6}, "defects_per_cm3_that_lower_it_by": {"a tenth": 1.4e+18, "half": 3.1e+19}, "with_1e20_defects_per_cm3": {"fall_at_300_K_percent": 68, "added_thermal_resistivity_at_300_K_m_K_per_kW": 21, "conductivity_at_300_K_with_part_of_the_scattering_W_per_m_K": {"the change of mass alone": 93.8, "the change of the bonds alone": 31.7}, "other_conductivities_W_per_m_K": {"at 200 K": {"pure": 168, "with_defects": 41.9}, "at 400 K": {"pure": 66.4, "with_defects": 25.7}, "at 600 K": {"pure": 38.3, "with_defects": 18.8}, "with boundaries that limit free paths to 20 nm, at 300 K": {"pure": 8.13, "with_defects": 6.5}, "with boundaries that limit free paths to 100 nm, at 300 K": {"pure": 22.0, "with_defects": 13.4}, "with boundaries that limit free paths to 1000 nm, at 300 K": {"pure": 56.3, "with_defects": 20.8}}, "below_which_half_of_the_heat_is_carried_by_relaxation_times_at_300_K": {"frequency_THz": {"pure": 2.0}, "free_path_nm": {"pure": 760}}, "mean_scattering_rates_of_phonons_at_300_K_per_ns": {"0.5 THz": {"by_the_defects": 0.19, "by_their_mass_alone": 0.0005, "by_their_bonds_alone": 0.19, "in_the_pure_crystal": 0.88}, "1 THz": {"by_the_defects": 12, "by_their_mass_alone": 0.0086, "by_their_bonds_alone": 14, "in_the_pure_crystal": 3.4}, "1.5 THz": {"by_the_defects": 81, "by_their_mass_alone": 0.051, "by_their_bonds_alone": 62, "in_the_pure_crystal": 3.5}, "2 THz": {"by_the_defects": 19, "by_their_mass_alone": 0.22, "by_their_bonds_alone": 17, "in_the_pure_crystal": 5.6}, "3 THz": {"by_the_defects": 50, "by_their_mass_alone": 2.1, "by_their_bonds_alone": 48, "in_the_pure_crystal": 32}, "4 THz": {"by_the_defects": 50, "by_their_mass_alone": 1.6, "by_their_bonds_alone": 51, "in_the_pure_crystal": 110}}}, "lowest_resonance": {"frequency_THz": 1.3}, "the_guest's_neighbours": [{"to": "3 Ga", "distance_Å": 2.04, "stretching_constant_eV_per_Å2": 3.6}, {"to": "1 Ga", "distance_Å": 3.07, "stretching_constant_eV_per_Å2": -1.2}], "P's_neighbours_in_the_pure_crystal": [{"to": "4 Ga", "distance_Å": 2.37, "stretching_constant_eV_per_Å2": 6.5}], "principal_stiffnesses_against_moving_that_atom_alone_eV_per_Å2": {"O": [3.6, 9.9, 9.9], "P in the pure crystal": [12.5, 12.5, 12.5]}}}, "agreement": "At 300 K, 1e20 of these defects per cm³ lower the mean conductivity by 67% in r²SCAN, 67% in HSE06 and 68% in PBEsol. So the methods agree closely on the added resistivity, whose largest value is 1.20 times the smallest. Beside that of the P that it replaces, the guest's mean stiffness is 38% lower in r²SCAN, 35% lower in HSE06 and 38% lower in PBEsol. In every method the change of the bonds alone scatters more than that of mass. The lowest resonance is at 1.8 THz in r²SCAN, 2.1 THz in HSE06 and 1.3 THz in PBEsol.", "structure": {"host": {"cell_in_Å": {"r²SCAN": {"a": 5.467}, "HSE06": {"a": 5.463}, "PBEsol": {"a": 5.474}}, "sites_in_r²SCAN": [["Ga", "4a", 0.0, 0.0, 0.0], ["P", "4c", 0.25, 0.25, 0.25]], "starting_structure": "a measured one from the Crystallography Open Database"}, "the_guest's_place_in_r²SCAN_as_fractions_of_the_cell": [0.29, 0.21, 0.21], "nearby_atoms_in_r²SCAN_in_Å_from_the_guest_with_x_along_a_and_y_in_the_plane_of_a_and_b": [["O", 0.0, 0.0, 0.0], ["Ga", -1.37, -1.06, -1.05], ["Ga", 1.05, 1.37, -1.05], ["Ga", 1.05, -1.06, 1.37], ["Ga", -1.81, 1.8, 1.81], ["P", 2.5, -2.5, 0.18], ["P", -0.18, -2.5, -2.5], ["P", 2.5, 0.18, -2.5], ["P", 2.44, 2.86, 0.22], ["P", -2.87, -2.44, 0.22], ["P", -2.87, 0.22, -2.44], ["P", -0.22, 2.86, -2.44], ["P", 2.44, 0.22, 2.87], ["P", -0.22, -2.44, 2.87], ["P", -2.98, 2.98, 0.2], ["P", -0.2, 2.98, 2.98], ["P", -2.98, 0.2, 2.98]]}, "notes": {"on all the methods": ["These values are for this defect alone, spread at random, with no clusters or precipitates. The higher concentrations may be far more than the crystal can dissolve.", "A charged defect comes with free carriers or with other defects that balance its charge, and their own scattering is left out, as is any heat that carriers conduct. For a shallow dopant, the free carriers can scatter more than the dopant does.", "The charge's pull on the ions is included only within the supercell. In 16 tests in r²SCAN, carrying it on to 11 Å by Coulomb's law typically raised the added resistivity by about 10% (from −4 to +21%), so it's probably a little low here, unless other charges screen that pull. The rates at the lowest frequencies typically rose by half, and at most nearly threefold, while some others fell. In 56 more tests it moved the lowest resonance by over 10% in about a tenth, and at most by a factor of two.", "Spin–orbit coupling is left out.", "In r²SCAN, the added resistivity at 1e20 per cm³ changes by 0.33% without the finest mesh of wavevectors, by relaxation times, and by 0.75% if the second neighbours' own force constants come from the strain alone.", "The pure crystal's own force constants and scattering rates were calculated once beforehand, in 113 core-hours, which the runs below leave out.", "VASP prints its BRMIX warning once in a charged cell's first, rough run, since that starts from neutral atoms' density. That one is harmless."], "on PBEsol": ["An atom beside the defect is held so loosely that it would move by 0.19 Å (root mean square) along its softest direction at 300 K, against 0.09 Å in the pure crystal. Harmonic force constants describe that poorly, so these values are rough."]}, "run_times": ["r²SCAN relaxation in VASP, 2 runs (64 to 216 atoms): 399 to 920 s each on 32 vCPUs (Intel Xeon).", "r²SCAN relaxation in VASP (64 atoms): 62 s on 16 vCPUs (Intel Xeon).", "r²SCAN force constants in VASP (64 atoms): 1,313 s on 16 vCPUs (AMD EPYC).", "the change in the force constants, and the supercell's stability, 4 runs: 1 to 3 s each on 4 vCPUs (AMD EPYC, Intel Xeon).", "r²SCAN force constants in VASP, 4 runs (216 atoms): 1,116 to 2,382 s each on 32 vCPUs (AMD EPYC, Intel Xeon).", "the T-matrix, and the Boltzmann equation in phono3py, 3 runs: 303 to 355 s each on 16 vCPUs (AMD EPYC, Intel Xeon).", "the scattering's phase shifts, for any resonances, 3 runs: 87 to 88 s each on 16 vCPUs (AMD EPYC, Intel Xeon).", "HSE06 relaxation in VASP (64 atoms): 489 s on 16 vCPUs (Intel Xeon).", "HSE06 force constants in VASP (64 atoms): 1,981 s on 16 vCPUs (Intel Xeon).", "PBEsol relaxation in VASP (64 atoms): 60 s on 16 vCPUs (AMD EPYC).", "PBEsol force constants in VASP (64 atoms): 238 s on 16 vCPUs (AMD EPYC)."]}